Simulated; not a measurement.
{"material": "amorphous Y₄₀Al₃₅Hf₂₅ oxide", "family": "amorphous high-κ oxides", "design": {"base": "Y", "second": "Al", "second_percent": 35, "third": "Hf", "third_percent": 25, "fourth": null, "fourth_percent": 0, "nitrogen": 0}, "nominal_atomic_percent": {"Al": 13.33, "Hf": 9.52, "O": 61.9, "Y": 15.24}, "method": "One cell of this glass, which learned potentials quenched from the melt and DFT then relaxed. One cell's values scatter about the glass's. Springs kept the hot anions from pairing. So fast a quench leaves more disorder than a real glass has, and the composition may really crystallise or unmix. VASP then calculated the cells in r²SCAN+rVV10 at one k-point, without spin. A cell counts as relaxed if no force is over 0.15 eV/Å. A learned potential proposes how the ions follow a strain or a field, and directions in which it slides are pinned. That can leave one cell's modulus a fifth too high. The moduli are Voigt's averages, an upper bound. Neighbours are counted within 1.32 times the cation's usual distance to its three nearest anions, and their means are over the cations. The mean bond length averages each kind of bond's median. The formation energy is from the elements' crystals and molecules, whose runs had their own cutoff and k-meshes, with no correction. The electrons' responses are plain r²SCAN's. The spectrum is of independent electrons on a finer mesh, with the empty bands raised by HSE06's shift. Tauc's line is fitted where α is 30,000 to 200,000 per cm, and no gap is given where it ends well below the cells' lowest transitions. The index is at 633 nm, from ε∞ in a finite field, with that spectrum's dispersion.", "check_against_measurements": {"summary": "Against measurements on dense films and bulk glasses of oxides and oxynitrides, this method's mean error, and its root-mean-square error in a change, were: density 1% low and 5% (45 cases); Young's modulus 18% low and 21% (29 cases); index 1% high and 3% (34 cases); dielectric constant κ 3% low and 37% (76 cases); Tauc gap 13% low and 23% (31 cases, and 1 with no value). Over amorphous materials of all sorts, they were 1% high and 2% for 50 bond lengths, and 1% high and 13% for 53 coordination numbers. No formation energy or thermal conductivity was compared.", "properties": {"density": {"bar": "met", "least_change_taken_as_resolved": "12%"}, "Young's modulus": {"bar": "missed, with an error in a change of 21% (23% among films), against a bar of 11% and 64% for predicting no change", "least_change_taken_as_resolved": "26%"}, "refractive index": {"bar": "missed, with an error in a change of 4.1% among films, against a bar of 3.5% and 19% for predicting no change", "least_change_taken_as_resolved": "7%"}, "dielectric constant κ": {"bar": "missed, with an error in a change of 37% (45% among films), against a bar of 15% and 90% for predicting no change", "least_change_taken_as_resolved": "57%"}, "Tauc gap": {"bar": "missed, with an error in a change of 23%, against a bar of 9% and 39% for predicting no change", "least_change_taken_as_resolved": "26%"}, "mean bond length": {"bar": "missed, with an error in a change of 2.7% among films, against a bar of 2% and 22% for predicting no change", "least_change_taken_as_resolved": "4%"}, "mean coordination number": {"bar": "missed, with an error in a change of 13% (15% among films), against a bar of 10% and 69% for predicting no change", "least_change_taken_as_resolved": "17%"}}}, "atoms_in_the_cell": {"Al": 13, "Hf": 9, "O": 60, "Y": 15}, "density_g_per_cm3": 5.734, "youngs_modulus_gpa": 135.977, "mean_coordination": 5.757, "mean_bond_length_angstrom": 2.114, "formation_energy_ev_per_atom": -3.638, "static_dielectric_constant": 14.736, "refractive_index": 1.907, "tauc_gap_ev": 5.797, "bulk_modulus_gpa": 121.258, "shear_modulus_gpa": 51.777, "electronic_dielectric_constant": 3.549, "hse06_gap_between_levels_at_gamma_ev": 5.328, "failures": [], "structure_from_the_learned_potential": {"cubic_cell_side_angstrom": 10.725, "positions_angstrom": {"Al": [[4.954, 0.075, 0.787], [1.785, 5.957, 0.821], [7.292, 6.102, 8.147], [3.944, 5.01, 3.119], [8.796, 0.259, 7.371], [0.163, 1.94, 5.93], [8.976, 2.542, 3.656], [0.167, 9.284, 6.564], [3.395, 8.106, 0.208], [4.84, 4.119, 8.336], [9.371, 8.172, 8.462], [7.637, 10.672, 10.57], [7.22, 8.607, 2.124]], "Hf": [[1.622, 3.857, 8.657], [4.305, 8.304, 2.972], [7.761, 2.968, 1.044], [5.4, 0.737, 8.52], [9.591, 10.035, 4.179], [7.138, 5.347, 3.39], [6.185, 5.725, 0.317], [4.479, 6.172, 5.821], [0.07, 1.891, 0.37]], "O": [[10.312, 7.648, 9.825], [4.13, 1.092, 10.152], [5.866, 9.717, 2.409], [0.939, 2.072, 9.338], [5.245, 8.263, 4.836], [3.451, 6.546, 3.996], [1.026, 5.413, 7.63], [5.058, 7.405, 0.092], [5.939, 10.07, 10.113], [1.407, 2.789, 6.877], [7.801, 6.222, 9.914], [6.424, 7.015, 2.305], [0.278, 6.736, 1.537], [8.483, 4.946, 7.577], [0.229, 9.835, 2.685], [8.432, 0.91, 3.727], [5.846, 2.694, 7.955], [3.655, 7.508, 7.079], [7.61, 0.675, 8.747], [5.454, 5.108, 4.32], [7.364, 3.206, 3.225], [10.724, 8.496, 4.954], [3.29, 8.999, 9.386], [5.553, 9.802, 7.365], [7.709, 7.891, 8.018], [9.164, 3.234, 10.334], [3.673, 9.602, 1.267], [5.645, 5.593, 8.919], [2.493, 6.715, 10.143], [5.101, 4.666, 1.767], [9.797, 2.814, 2.107], [1.528, 1.668, 4.443], [1.156, 0.009, 0.297], [9.311, 0.538, 0.216], [2.555, 4.789, 1.878], [9.9, 9.849, 8.167], [2.8, 7.407, 1.77], [3.983, 4.467, 6.814], [6.42, 3.644, 10.486], [1.768, 9.476, 7.228], [1.713, 2.241, 1.556], [2.875, 9.284, 3.927], [6.811, 1.143, 1.01], [3.482, 3.786, 9.408], [0.706, 5.548, 4.342], [9.38, 1.913, 7.131], [3.296, 3.641, 3.983], [4.658, 0.811, 4.943], [8.088, 9.086, 0.688], [4.368, 1.293, 2.059], [10.024, 3.183, 4.879], [8.289, 6.127, 4.735], [0.874, 4.62, 10.475], [8.211, 8.73, 3.552], [3.63, 0.879, 7.487], [6.226, 6.484, 6.693], [7.961, 5.043, 1.486], [8.243, 10.02, 5.992], [10.384, 7.577, 7.161], [10.618, 0.177, 5.797]], "Y": [[2.196, 0.183, 9.033], [1.17, 3.611, 3.342], [8.047, 3.008, 8.424], [1.761, 7.402, 8.253], [3.34, 2.431, 5.731], [9.682, 5.651, 0.093], [7.289, 8.135, 5.625], [3.743, 3.022, 0.807], [10.117, 5.542, 6.028], [6.106, 1.002, 3.436], [5.296, 8.121, 8.699], [2.218, 0.3, 2.561], [3.785, 9.741, 6.026], [10.336, 9.242, 0.671], [1.234, 7.434, 3.5]]}}, "structure_relaxed_by_dft": {"cubic_cell_side_angstrom": 10.717, "positions_angstrom": {"Al": [[4.96, 0.07, 0.793], [1.796, 5.928, 0.836], [7.288, 6.105, 8.138], [3.975, 4.985, 3.116], [8.789, 0.273, 7.382], [0.157, 1.949, 5.922], [8.974, 2.557, 3.65], [0.147, 9.282, 6.566], [3.389, 8.08, 0.198], [4.837, 4.112, 8.313], [9.353, 8.174, 8.48], [7.619, 10.679, 10.56], [7.212, 8.612, 2.123]], "Hf": [[1.641, 3.854, 8.654], [4.299, 8.288, 2.952], [7.778, 2.951, 1.036], [5.381, 0.733, 8.514], [9.585, 10.029, 4.179], [7.138, 5.343, 3.368], [6.199, 5.711, 0.302], [4.475, 6.186, 5.795], [0.086, 1.935, 0.367]], "O": [[10.323, 7.657, 9.832], [4.122, 1.08, 10.147], [5.856, 9.719, 2.403], [0.955, 2.074, 9.318], [5.235, 8.227, 4.823], [3.466, 6.534, 3.956], [0.98, 5.41, 7.672], [5.048, 7.382, 0.081], [5.93, 10.055, 10.101], [1.404, 2.8, 6.87], [7.814, 6.218, 9.897], [6.423, 7.015, 2.293], [0.27, 6.649, 1.56], [8.471, 4.947, 7.562], [0.231, 9.804, 2.684], [8.441, 0.92, 3.709], [5.83, 2.682, 7.926], [3.632, 7.5, 7.062], [7.596, 0.684, 8.749], [5.463, 5.107, 4.317], [7.36, 3.206, 3.215], [10.695, 8.484, 4.961], [3.265, 8.983, 9.378], [5.543, 9.792, 7.354], [7.694, 7.895, 8.024], [9.176, 3.248, 10.309], [3.679, 9.577, 1.26], [5.657, 5.57, 8.908], [2.482, 6.677, 10.13], [5.133, 4.653, 1.76], [9.799, 2.84, 2.105], [1.51, 1.673, 4.45], [1.142, 0.043, 0.301], [9.277, 0.597, 0.244], [2.594, 4.777, 1.883], [9.893, 9.855, 8.186], [2.767, 7.404, 1.755], [3.975, 4.476, 6.804], [6.45, 3.625, 10.456], [1.755, 9.469, 7.219], [1.719, 2.247, 1.571], [2.869, 9.265, 3.925], [6.77, 1.138, 1.001], [3.503, 3.769, 9.402], [0.769, 5.551, 4.386], [9.367, 1.926, 7.127], [3.323, 3.616, 3.974], [4.645, 0.8, 4.931], [8.079, 9.099, 0.685], [4.354, 1.278, 2.062], [10.017, 3.202, 4.875], [8.287, 6.12, 4.721], [0.898, 4.548, 10.506], [8.191, 8.739, 3.554], [3.614, 0.875, 7.48], [6.21, 6.494, 6.696], [7.957, 5.028, 1.468], [8.25, 10.015, 6.002], [10.349, 7.58, 7.167], [10.607, 0.184, 5.795]], "Y": [[2.168, 0.179, 9.011], [1.186, 3.624, 3.349], [8.02, 3.023, 8.421], [1.739, 7.405, 8.257], [3.336, 2.424, 5.735], [9.692, 5.628, 0.08], [7.285, 8.13, 5.624], [3.733, 3.003, 0.809], [10.11, 5.532, 6.026], [6.099, 1.026, 3.432], [5.282, 8.106, 8.675], [2.222, 0.298, 2.567], [3.762, 9.725, 6.017], [10.318, 9.273, 0.664], [1.22, 7.438, 3.493]]}}, "run_times": ["melt and quench on the learned potential PET-MAD-S 1.6 (with VASP's single points, to correct its pressure), 6 runs (97 to 100 atoms): 5,057 to 8,276 s each on 4 vCPUs (AMD EPYC).", "r²SCAN+rVV10 relaxation in VASP, 6 runs (97 to 100 atoms): 332 to 543 s each on 16 vCPUs (AMD EPYC, Intel Xeon).", "r²SCAN response to a field in VASP, 4 runs (97 to 100 atoms): 880 to 1,687 s each on 16 vCPUs (AMD EPYC, Intel Xeon).", "r²SCAN+rVV10 force constants in VASP, 4 runs (97 to 100 atoms): 575 to 1,108 s each on 16 vCPUs (AMD EPYC, Intel Xeon).", "r²SCAN+rVV10 elastic constants in VASP, 5 runs (97 to 100 atoms): 850 to 1,670 s each on 16 vCPUs (AMD EPYC, Intel Xeon).", "HSE06 levels in VASP, 4 runs (97 to 100 atoms): 196 to 297 s each on 16 vCPUs (AMD EPYC).", "r²SCAN optical spectrum in VASP, 4 runs (97 to 100 atoms): 575 to 663 s each on 16 vCPUs (AMD EPYC, Intel Xeon).", "r²SCAN+rVV10 elastic constants in VASP, with no result: 1,003 s on 16 vCPUs (AMD EPYC)."]}